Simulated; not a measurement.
{"step": "Al(N(CH3)2)3* → Al(N(CH3)2)2* + N(CH3)2*", "covered_by": "(Cp)*, 5 in the cell, or 3.0 a nm²", "abbreviations": {"Cp": "cyclopentadienyl, C5H5"}, "face": "NiAl(110)", "about": "Part of a network of reactions for the thermal atomic layer deposition of NiAl on itself. The slab was cut from the crystal at rev-vdW-DF2's lattice (a = 2.881 Å), and is 6.2 Å thick, with its lowest 50% of atoms held and Al and Ni outermost. In rev-vdW-DF2 it had the lowest surface energy of 8 endings of 5 low-index faces that aren't polar, each in its smallest cell, at chemical potentials midway between those of the film's equilibria with its two neighbouring solids. In rev-vdW-DF2's tests of this slab with Cl, CO and an adatom, a finer k-mesh than the energies' moved an energy of adsorption by up to 0.02 eV (1.2%), a wider cell (where the site was the same) by 0.01 eV (1.1%), and more held layers by 0.04 eV (2.9%), where the percentages are of those energies' mean size.", "method": "Plane-wave PAW DFT in our DFT code. rev-vdW-DF2 made the structures and vibrations, from starts that learned potentials proposed, and r²SCAN+rVV10, optB88-vdW and RPBE are single points on those structures. optB88-vdW is close kin to rev-vdW-DF2, so their agreement shows little. RPBE has no dispersion, so it binds large fragments too weakly, to the slab and to each other. A star marks what is adsorbed. Energies are electronic, with no zero-point energy unless they say so. PET-MAD ran with D3 dispersion. The slab is Al56Ni56, with its lowest 56 atoms held, in a cell of 1.64 nm² by 25 Å, with a dipole correction. Its k-mesh is 2×2 shifted for structures and 3×3 for energies, which are extrapolated from a Gaussian smearing of 0.2 eV. Each energy had a search for lower electronic states. rev-vdW-DF2's also tested for a magnet, and the other methods have spin only where it found one. In a bond or a structure the slab's atoms are marked (s) and the layer's (l), and z is from the slab's highest atom under the layer alone. Atoms count as bonded within 1.22 times the sum of their covalent radii plus 0.1 Å, and hollows of different stacking aren't told apart. Wavenumbers are with the slab held still, so by the reduced mass the stretch of a bond to one of its atoms is too low, by up to about half where that atom is much the lighter. The layer is held still too, so the stretch of a heavy atom's bond to one of its light atoms can be several times too low. The layer's copies are spectators, and whatever the equation names is added to them. Every structure has that same count, which stay whole on the slab but are arranged anew, and its energy is taken against the layer alone, as its own search arranged it, which needn't be the lowest way. What is added can squeeze the spectators into the rest of a small cell, which can cost more than on a wide face at this coverage. Only a metal atom that is added, bare or in a complex, may bond to spectators, and not if one of its ligands is their like. Any other bond to one counts as another species, and so as another step. Whether such a layer would form, or last at a process's temperature, isn't tested here. Each reactant and product is at its lowest found, in a cell of its own with the whole layer. But Al(N(CH3)2)3* was sought by landing the free molecule, so a lower form may lie behind a barrier. A path may pass through such a form, and the values still count from the given one.", "the_layer_alone_in_rev-vdW-DF2": {"copies_by_their_bonds": {"C to 1 Al; C to 1 Al and 1 Ni (×2); C to 1 Ni (×2)": 1, "C to 1 Al; C to 1 Al and 1 Ni; C to 1 Ni (×3)": 1, "C to 1 Ni": 1, "C to 1 Al (×2); C to 1 Ni": 1, "C to 1 Al; C to 1 Ni": 1}}, "search": "The learned potential PET-MAD began 18 scans and 40 guesses with the bonds half made, tried tops in 64 further arrangements of the spectators, and refined the lowest. DFT tried 3 of its lowest paths, and a lower one may exist. Moves between sites, of the spectators too, are taken to be faster than the step.", "known_errors": ["Against 15 barriers of small molecules on Ru, Rh, Ir and NiAl, derived from measurements (three are those of functionals that match molecular beams, one of them RPBE), the mean absolute error was 0.41 eV (46% of the mean size) in rev-vdW-DF2, 0.50 (55%) in r²SCAN+rVV10, 0.35 (39%) in optB88-vdW and 0.16 (18%) in RPBE. On average rev-vdW-DF2 put the 7 from the gas 0.56 eV (77%) too low, the 5 splittings on the surface 0.29 eV (31%) too low and the 3 recombinations 0.28 eV (22%) too high. In rev-vdW-DF2, 29 differences between them of over 0.2 eV (0.87 on average) were 58% off, and 86% had the right sign. So rev-vdW-DF2 missed our pass mark (0.2 eV and 25%, with differences under 50% off and 85% right in sign). RPBE met it. Trends between faces are barely tested. No measured case had a halogen, a precursor or a large ligand, or was on Mo or a silicide.", "In all 26 whole reactions that were checked against tabulated enthalpies (of metal halides, carbonyls and RuO₄), all four methods put the way from the gaseous precursor to the film too far uphill, by a mean 1.6 to 1.9 eV a molecule (47% to 57% of the mean size). Their spread doesn't show this error, and how it's shared among the steps is unknown.", "That check is of clean faces. Among spectators only two values were checked, water's binding among O on Ru and CO's barrier to burning among O on Rh (with 0.44 of a layer, against the measured 0.5), and the mean absolute error was 0.18 eV (20% of the mean size) in rev-vdW-DF2, 0.33 (37%) in r²SCAN+rVV10, 0.18 (21%) in optB88-vdW and 0.27 (30%) in RPBE. These are too few for a pass.", "A lower arrangement may exist. A fragment that is no step's reactant has seldom had such a start.", "Of 161 random states and tops on covered faces, a search twice as long from another seed found one lower by over 0.1 eV for 29 (18%), by 1.12 eV at most, and only a higher one for 25. It found one for 1 of the 2 that had none.", "In 14 random cases with no spin in the narrower cells, VASP's r²SCAN+rVV10 gave the saddles' heights over their two ends within 0.008 eV of this program's on average (1.0% of their mean size), and 0.04 eV at worst."], "outcome": "The top is a saddle that was converged on DFT's forces, with a negative curvature along its mode. DFT relaxations from its two sides gave the structures before and after it. Those could stop at 0.05 eV/Å, so either may be a shelf and no true minimum.", "top_above_the_reactants_eV": {"covered": {"rev-vdW-DF2": 1.14, "r²SCAN+rVV10": 1.52, "optB88-vdW": 0.68, "RPBE": 1.84, "range": "1.16 eV, 90% of their mean size (0.84 eV without RPBE)"}, "clean": {"rev-vdW-DF2": 0.69, "r²SCAN+rVV10": 0.75, "optB88-vdW": 0.71, "RPBE": 0.64}}, "top_above_the_free_molecule_eV": {"covered": {"rev-vdW-DF2": 0.32, "r²SCAN+rVV10": 0.61, "optB88-vdW": -0.39, "RPBE": 2.36, "range": "2.75 eV, 299% of their mean size (1.00 eV without RPBE)", "signs": "differ"}, "clean": {"rev-vdW-DF2": -1.88, "r²SCAN+rVV10": -2.01, "optB88-vdW": -1.98, "RPBE": -0.11}}, "rise_of_the_top_from_the_clean_face_eV": {"rev-vdW-DF2": 2.2, "r²SCAN+rVV10": 2.63, "optB88-vdW": 1.59, "RPBE": 2.47, "range": "1.04 eV, 47% of their mean size (1.04 eV without RPBE)", "signs": "agree"}, "rates": {"about": "By transition-state theory, at kT/h over the highest in free energy of the top and the two sides, with no tunnelling, diffusion or count of equivalent paths. Where two fragments meet, a constant is per site, and is to be multiplied by both coverages. The adsorbate's atoms vibrate harmonically on a rigid slab, with imaginary modes and those under 50 cm⁻¹ raised to that, which understates the entropy of what is loosely bound. They leave out the layer's own vibrations and the entropy of its arrangements. The products apart have no energy here, so no rise to them is counted.", "°C": [200, 300, 400], "forward": {"rev-vdW-DF2_zero_point_change_to_the_top_eV": 0.06, "rev-vdW-DF2_prefactor_over_the_top_at_300_°C_per_s": "1.1e+10", "log10_rate_constant_per_s": {"rev-vdW-DF2": [-2.7, -0.5, 1.0], "r²SCAN+rVV10": [-6.7, -3.9, -1.8], "optB88-vdW": [2.2, 3.5, 4.4], "RPBE": [-10.2, -6.7, -4.3], "range": [12.4, 10.2, 8.7], "range_without_RPBE": [8.9, 7.4, 6.2]}}, "from_the_gas": {"about": "Of an ideal gas that is trapped at every collision, and then either leaves or takes this step, on 15 sites a nm². It assumes a free way to where the path begins, which may be a ready hole in the layer, so the real chance may be orders of magnitude lower.", "collisions_per_site_and_s_at_10_Pa": [6400.0, 5800.0, 5400.0], "log10_chance_per_collision_if_the_way_in_is_free": {"rev-vdW-DF2": [-11.9, -11.1, -10.5], "r²SCAN+rVV10": [-15.1, -13.7, -12.7], "optB88-vdW": [-4.4, -4.9, -5.2], "RPBE": [-33.7, -29.1, -25.8], "range": [29.3, 24.2, 20.6], "range_without_RPBE": [10.7, 8.8, 7.5]}}}, "in_rev-vdW-DF2": {"apart": {"Al(N(CH3)2)3*": "it lies clear of the slab"}, "along_the_path": {"before": {"eV_against_the_top_on_the_structures_mesh": -0.16, "parting_Al1–N15_Å": 2.08, "bonded": "Al to 2 Al and 1 Ni; N to 1 Al (×2)"}, "top": {"eV_against_the_top_on_the_structures_mesh": 0.0, "parting_Al1–N15_Å": 2.76, "bonded": "Al to 2 Al and 2 Ni; N to 1 Al (×2)"}, "after": {"eV_against_the_top_on_the_structures_mesh": -0.14, "parting_Al1–N15_Å": 3.72, "bonded": "Al to 2 Al and 2 Ni; N to 1 Al (×2)"}}, "at_the_top": {"bonds_to_the_slab_Å": {"Al1–Ni(s)": [2.53, 2.68], "Al1–Al(s)": [2.84, 2.88], "N6–Al(s)": [2.04], "N15–Al(s)": [1.91]}, "own_bonds_Å": {"Al1–N6": 1.97, "C2–N6": 1.48, "N6–C7": 1.48, "C11–N15": 1.46, "N15–C16": 1.46, "Al1–N24": 1.82, "C20–N24": 1.45, "N24–C25": 1.45}, "bader_charge_e": -0.52, "bader_charges_e": {"Al1": 1.85, "C2": 0.29, "N6": -1.49, "C7": 0.29, "C11": 0.32, "N15": -1.34, "C16": 0.32, "C20": 0.35, "N24": -1.39, "C25": 0.36}, "work_function_eV": {"the_layer_alone": 3.87, "with_it": 4.27}, "wavenumbers_cm-1": "102i 65 79 102 107 116 141 147 162 177 181 199 206 224 230 243 263 268 273 289 321 332 355 372 401 438 480 499 503 617 882 923 974 1009 1029 1052 1065 1066 1083 1085 1109 1125 1128 1130 1151 1191 1204 1244 1366 1374 1387 1391 1400 1401 1410 1412 1417 1421 1428 1433 1439 1446 1448 1453 1456 1479 2842 2864 2868 2880 2885 2912 2916 2932 2950 2959 2975 2990 2992 2996 3000 3021 3023 3068", "to_the_nearest_spectators_Å": ["H8–H(l) 1.94", "H27–H(l) 1.99", "H9–H(l) 2.09"], "structure_Å": "Al1 0.00 0.00 1.84; C2 0.53 -2.71 2.81; H3 -0.37 -3.03 2.27; H4 0.21 -2.46 3.84; H5 1.22 -3.56 2.87; N6 1.17 -1.55 2.15; C7 2.47 -1.30 2.80; H8 3.19 -2.08 2.52; H9 2.88 -0.33 2.48; H10 2.39 -1.30 3.90; C11 -3.30 1.00 2.87; H12 -3.24 1.98 2.39; H13 -4.36 0.80 3.12; H14 -2.75 1.03 3.83; N15 -2.76 -0.05 2.01; C16 -2.73 -1.29 2.76; H17 -2.41 -2.13 2.13; H18 -2.04 -1.21 3.63; H19 -3.72 -1.56 3.16; C20 0.50 0.33 4.72; H21 0.69 -0.75 4.68; H22 1.44 0.83 5.05; H23 -0.25 0.49 5.52; N24 0.01 0.85 3.46; C25 -0.52 2.18 3.69; H26 0.26 2.90 4.00; H27 -1.03 2.57 2.80; H28 -1.27 2.16 4.50; Al(s) -0.94 1.72 -0.27; Al(s) 1.45 -1.75 0.14; Ni(s) 1.34 0.77 -0.35; Ni(s) -0.83 -0.78 -0.41; Al(s) -3.18 0.01 0.15; H(l) 4.89 -2.88 2.03; H(l) -0.11 4.12 1.95; H(l) 3.95 1.47 2.41"}}, "notes": ["Al(N(CH3)2)3* is bound differently on the clean face (Al to 2 Al and 1 Ni; N to 1 Al (×2)), so the two faces' values are of unlike states.", "In RPBE the reactant lies above the free molecule at this structure, so barriers and rates from that state mean little there."], "run_times": ["a search for a fragment's layers with the learned potential PET-MAD (212 atoms): 7,617 s on 16 vCPUs (AMD EPYC).", "anneals by molecular dynamics, and relaxations with a learned potential, and not DFT (162 atoms): 103 s on one shared H100.", "relaxations with a learned potential, and not DFT (162 atoms): 2 s on one shared H100.", "rev-vdW-DF2 relaxation of a slab in our DFT code, 5 runs (162 atoms): 268 to 1,999 s each on 16 vCPUs (AMD EPYC, Intel Xeon).", "rev-vdW-DF2 single point on a slab in our DFT code, with a search for lower electronic states, 3 runs (162 to 190 atoms): 40 to 798 s each on 16 vCPUs (AMD EPYC, Intel Xeon).", "a search for a fragment's poses with the learned potential PET-MAD (140 atoms): 2,565 s on 16 vCPUs (AMD EPYC).", "a search for a step's saddles with the learned potential PET-MAD, 2 runs (140 to 190 atoms): 1,501 to 4,392 s each on 16 vCPUs (AMD EPYC, Intel Xeon).", "a search for a fragment's poses among spectators with the learned potential PET-MAD (190 atoms): 4,024 s on 16 vCPUs (AMD EPYC).", "rev-vdW-DF2 search for a saddle and its ends in our DFT code, with the learned potential PET-MAD choosing the steps (190 atoms): 1,458 s on 16 vCPUs (AMD EPYC).", "r²SCAN+rVV10 single point on a slab in our DFT code, with a search for lower electronic states, 2 runs (162 to 190 atoms): 246 to 325 s each on 16 vCPUs (AMD EPYC).", "optB88-vdW single point on a slab in our DFT code, with a search for lower electronic states, 2 runs (162 to 190 atoms): 82 to 101 s each on 16 vCPUs (AMD EPYC, Intel Xeon).", "RPBE single point on a slab in our DFT code, with a search for lower electronic states, 2 runs (162 to 190 atoms): 63 to 69 s each on 16 vCPUs (AMD EPYC).", "rev-vdW-DF2 force constants of an adsorbate by finite differences in our DFT code, 5 runs (190 atoms): 954 to 3,395 s each on 16 vCPUs (AMD EPYC, Intel Xeon)."]}